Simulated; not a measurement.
{"formula": "Ag2CdSnS4", "space_group": "Pc", "property": "point defect", "of": {"defect": "Sr on Ag's site", "site": ["Ag", "2a", 0, 0.1566, 0]}, "method": {"name": "HSE06 supercell at one k-point, with the atoms held where r²SCAN+rVV10 left them after a search in PBEsol, and corrected for its size", "program": "VASP 6.6.1, with our DFT code for the band gap and the permittivities, and pydefect 0.10.1 for the correction"}, "notes": ["Charges from +1 to −1 were calculated, in a supercell of 48 atoms whose images lie 9.7 Å apart. There, at one mean-value k-point, away from Γ, VASP relaxed twelve defect structures with PBEsol, and then, with r²SCAN+rVV10, the best at each charge that the defect held. A relaxation stops, often at its first step in the second functional, once it is predicted to gain under 4 meV more in the first or 8 meV in the second, and that gain is counted. One that runs out of steps may have up to 50 meV left. The size correction (after Kumagai and Oba) uses a static permittivity of 9.1 to 9.5 by axis. Of two sites it is on the one that is lowest at a charge of +1, by 0.16 eV in PBEsol. Its other charges were started only there, and on another site its levels may differ.", "Only the nearest neighbours are listed, so longer bonds may be left out.", "A shallow level's depth isn't the hybrid's own, since the model takes its mass and permittivity from the study in r²SCAN.", "The remaining notes are on the crystal's structure and ground state.", "r²SCAN+rVV10 puts Cu's and Ag's filled d levels too high, so such a compound's gap is typically 0.6 to 1.1 eV too narrow, and can close."], "values": {"host_band_gap_eV": 1.58, "stable_charges": [1, 0], "transition_levels": [{"charges": "+1/0", "above_valence_band_eV": 1.56, "below_conduction_band_eV": 0.02, "kind": "shallow donor"}]}, "structure": {"cell": {"a": 6.73, "b": 7.037, "c": 10.608, "beta": 129.5}, "sites": [["Ag", "2a", 0, 0.1566, 0], ["Ag", "2a", 0.2629, 0.3293, 0.7515], ["Cd", "2a", 0.7474, 0.324, 0.2448], ["Sn", "2a", 0.4981, 0.1742, 0.4981], ["S", "2a", 0.1353, 0.3306, 0.2552], ["S", "2a", 0.3736, 0.1474, 0.9961], ["S", "2a", 0.6271, 0.3324, 0.7421], ["S", "2a", 0.8579, 0.1781, 0.5]], "relaxed_in": "r²SCAN+rVV10", "starting_structure": "a calculated one from the Open Quantum Materials Database"}, "ground_state": {"method": "r²SCAN+rVV10", "program": "our DFT code", "energy_above_hull_meV_per_atom": 6, "magnetic_order": "none"}, "notes_on_the_results": {"notes": ["VASP then ran HSE06 on four of the defect's structures and on the perfect cell, with the atoms held. Those are the states that were stable in r²SCAN or might become so, and the hybrid hasn't tested any other charge. The valence-band top is the perfect cell's highest level, moved by r²SCAN's step from its k-point to the true top, and the gap of 1.6 eV is HSE06's by our DFT code. These values leave out spin–orbit coupling, which narrows the ground state's gap by 0.02 eV.", "As the Fermi level rises through the gap, the defect's charge goes from +1 to 0. (+1/0) is shallow: no deeper state of its electron was found, and a hydrogen-like model with a calculated band mass of 0.15 free-electron masses binds it by roughly 0.024 eV. No negative state was found to be stable in the gap (though the crossing (+1/−1) lies only 0.31 eV inside the conduction band).", "Counting from the valence-band top, the study from r²SCAN+rVV10's energies, in the same gap, has (+1/0) shallow, about 0.024 eV from the conduction-band bottom by a hydrogen-like model.", "At a charge of +1, it has 4 S at 2.82 to 2.86 Å, where Ag had 4 S at 2.55 Å, and lies 0.4 Å off the site."], "on_the_method": {"known_error": "Twenty donors' levels were 0.13 eV from measured ones on average, but the eight deeper than 0.1 eV were 0.3 off and the worst 1.2."}}, "run_times": {"this_property": ["Our DFT code, r²SCAN single point (16 atoms, 36 k-points): 19 s on 4 vCPUs (AMD EPYC).", "Our DFT code, r²SCAN single point (16 atoms, 96 k-points): 12 s on 16 vCPUs (AMD EPYC).", "Our DFT code, r²SCAN single point with band energies (16 atoms, 72 k-points, bands at 127 k-points): 30 s on 16 vCPUs (AMD EPYC).", "Our DFT code, r²SCAN single point with band energies, 2 runs (16 atoms): 30 s (54 k-points, bands at 4 k-points) and 36 s (72 k-points, bands at 5 k-points) on 4 vCPUs (AMD EPYC).", "Our DFT code, HSE06 single point (16 atoms, 54 k-points): 2.7 min on 32 vCPUs (AMD EPYC).", "Our DFT code, r²SCAN DFPT Γ-point phonons, permittivity and Born charges with their ground state (16 atoms, 72 k-points, 294-point k-mesh for the density and further k-points of its own for the field's response): 7.8 min on 16 vCPUs (AMD EPYC).", "pydefect, finite-size charge corrections, 20 runs: 2 to 3 s each on 4 vCPUs (AMD EPYC), summing to 46 s.", "Its runs, timed or not, include those on the perfect crystal, and the semilocal search for the defect's structures."]}}